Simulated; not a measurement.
{"formula": "LaMn2Si", "space_group": "R3m", "property": "relaxed structure and formation energy", "method": {"name": "r²SCAN", "program": "dft", "known_error": "On magnetic metals in our tests, it missed measured formation enthalpies by 0.08 eV per atom and volumes by 2% on average. Its competing phases and elements may have used any of our builds. Put on one zero, their energies agreed within 0.13 meV per atom in nine of ten, but about one magnetic run in fifty ended in another state."}, "notes": ["A learned potential took the relaxation's first steps, and DFT finished it. No distortion of lower symmetry was looked for, except any that an order of spins or orbitals brings, so the crystal may be unstable against one.", "The hull is built from a list of measured and predicted phases of these elements, in the same method. Most of those were relaxed by a learned potential and then loosely by DFT, which in a few left the potential's cell as it was.", "In our tests the cohesive energies of 22 transition metals missed by 0.4 eV per atom on average, and a compound carries its elements' errors in proportion.", "The states at the Fermi level are averaged over about 0.1 eV.", "A label such as Mn1 counts that element's sites, in the structure's order.", "The formation energy is relative to double hcp La, antiferromagnetic δ-Mn (lower in r²SCAN than its usual form) and diamond Si.", "r²SCAN can give a metal moments that are too large, or that the real one lacks, and can choose the wrong order.", "r²SCAN's large moments on Mn made several metals' volumes over 5% too large in our tests."], "values": {"formation_energy_eV_per_atom": -0.394, "energy_above_hull_meV_per_atom": 63, "cohesive_energy_eV_per_atom": 4.16, "band_gap_eV": 0.0, "states_at_fermi_level_per_eV_per_atom": 0.48, "unenhanced_sommerfeld_coefficient_mJ_per_K2_per_mol_of_atoms": 1.13, "density_g_per_cm3": 5.53, "volume_Å3_per_atom": 20.78, "magnetic_order": "antiferromagnetic", "kind_of_order_is_decided_in_this_method": true, "net_moment_μB_per_formula_unit": 0.0, "dimensions_of_bonding": 3, "is_polar": true, "nearest_neighbours_Å": {"Mn–Mn": 2.46, "Mn–Si": 2.53, "La–Si": 3.19}, "neighbours": {"La": "4 Si (3 at 3.19 and 1 at 3.40 Å) and 7 Mn (1 at 3.24, 3 at 3.29 and 3 at 3.60 Å)", "Mn1": "3 Mn at 2.46 Å, 3 Si at 2.68 Å and 4 La (1 at 3.24 and 3 at 3.29 Å)", "Mn2": "3 Mn at 2.46 Å, 3 Si at 2.53 Å and 3 La at 3.60 Å", "Si": "6 Mn (3 at 2.53 and 3 at 2.68 Å) and 4 La (3 at 3.19 and 1 at 3.40 Å)"}, "lowest_mixture_of_other_formulas": [{"formula": "LaMnSi", "space_group": "P4/nmm", "share_of_atoms": 0.75, "formation_energy_eV_per_atom": -0.609, "structure_is_from": "the Materials Project"}, {"formula": "Mn", "share_of_atoms": 0.25}], "energy_above_that_mixture_meV_per_atom": 63}, "structure": {"cell": {"a": 4.187, "c": 16.424}, "sites": [["La", "3a", 0, 0, 0], ["Mn", "3a", 0, 0, 0.1975], ["Mn", "3a", 0, 0, 0.5046], ["Si", "3a", 0, 0, 0.7932]], "relaxed_in": "r²SCAN", "before_relaxation": {"source": "a calculated one from the Alexandria database", "space_group": "R3m", "cell": {"a": 3.993, "c": 16.248}, "sites": [["La", "3a", 0, 0, 0], ["Mn", "3a", 0, 0, 0.1963], ["Mn", "3a", 0, 0, 0.5042], ["Si", "3a", 0, 0, 0.8007]]}}, "notes_on_the_results": {"notes": ["Another structure of this formula, one built by analogy with a form of LaNi₂Si, in space group R-3m, lies 137 meV per atom above the crystal."]}, "run_times": {"relaxation_and_ground_state": ["The learned potential PET-OMat, first guess at the structure, which DFT may not use (4 atoms): 10 s on 4 vCPUs (AMD EPYC).", "r²SCAN single point (4 atoms, 196 k-points, spin-polarised): 1.7 min on 4 vCPUs (AMD EPYC).", "r²SCAN relaxation, 4 runs (spin-polarised): from 16 s (8 atoms, 338 k-points, 6 steps) to 21 s (4 atoms, 2,560 k-points, 3 steps) on 16 vCPUs (AMD EPYC), summing to 70 s.", "r²SCAN single point, 6 runs (spin-polarised, light settings): from 14 s (4 atoms, 700 k-points) to 20 s (8 atoms, 392 k-points) on 4 vCPUs (AMD EPYC), summing to 97 s.", "r²SCAN single point, 6 runs (spin-polarised): from 10 s (8 atoms, 675 k-points) to 27 s (16 atoms, 196 k-points, light settings) on 16 vCPUs (AMD EPYC), summing to 1.7 min.", "r²SCAN single point with band energies (8 atoms, 675 k-points, bands at 144 k-points, spin-polarised): 21 s on 16 vCPUs (AMD EPYC).", "Together these used 66 vCPU-minutes."]}}